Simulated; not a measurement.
{"series": "XPS lines: A vacancy of O (3-fold in the interior), in a stack of orthorhombic Hf₀.₅Zr₀.₅O₂ between W(001) electrodes, by its depth", "what_changes": "its depth. The atom with the hole differs too, as each member says", "about": "These values are gathered from the members' own records, and the series may have further members that aren't given here. A pair of members is compared in the methods that have both. The methods disagree on it if two put it in opposite orders, each by more than any stated margin, and it's otherwise too close to tell if one is within that margin. Signs are counted likewise. A percentage is null where the mean size is within the margin. Agreement between methods doesn't show that they're right.", "quantities": [{"quantity": "the change that the defect makes in an atom's Hf 4f binding energy, in eV", "methods_and_checks": ["XPS binding energies by ΔSCF in VASP 6.6.1, with plane waves to 420 eV and PAW potentials, in the meta-GGA r²SCAN, the meta-GGA LAK and the GGA PBEsol, each self-consistent. A binding energy is the total energy with one core electron taken from one atom, less the ground state's, with the atoms held. The valence electrons relax about the hole. The hole is spherical and has no spin, and the other core electrons are frozen, so there are no multiplets, spin–orbit splittings, satellites or widths. The structures were relaxed beforehand in our DFT code's r²SCAN. The runs have the one k-point (¼, ¼, 0), 0.2 eV of Gaussian smearing and no spin. The electron goes to the Fermi level, so the cell stays neutral. The hole's periodic images are removed by this study's own model of a Gaussian charge between grounded plates, with the oxide's calculated optical permittivity. The metal's electrons screen the hole, partly on its own atom, whose gain is counted in the bands within about 1 eV of the Fermi level. Holes are made only in the metal and within about 5.5 Å of it, since in so small a cell a further one and its images can pull the oxide's conduction band down to the Fermi level. The defect has the lowest form that a search found near its site, from starts that were built by rule or proposed by learned potentials. It's named as it was built, and its bonds show what it became. Only a few of the added and near atoms have a hole. Most near ones were picked for a bond to an added atom or for the largest change of their potential in our DFT code, so they aren't typical. The Fermi level sets its charge. Its own images are removed by that model too, with the static permittivity and a charge that is fitted to the far atoms' levels. Each binding energy is calculated as a difference from the same line in a gas. A shift uses no measured value. Against measurements, this study's HSE06 values (r²SCAN's at metals) were off on average by 0.32 eV (28.4%) in 55 shifts of atoms at interfaces or defects (with the right sign in 50 of the 51 of 0.3 eV or more), 0.33 eV (12.1%) in 16 shifts between layers (with the right sign in 16 of the 16 of 0.3 eV or more) and 0.42 eV (42% of a typical shift of 1 eV) in 38 lines counted from another element's or from a metal's Fermi level. Our marks are 25% with nine right signs in ten for each of the first two groups, and 0.5 eV for the third. By those, the first misses. Without GeO₂'s values, whose miss led us to change Ge's PAW file, the first group was 0.29 eV (26.6%) off, and the first misses. 49 more measured values have no calculated one. A measured peak's assignment to a bonding is itself often inferred, and some were measured on another shell, as Ga's and Ge's 3d. As a test of the frozen core, HSE06's shifts between gas molecules were set against all-electron ΔSCF in PySCF: Hf 4f was, on average over 3 shifts, 0.29 eV (21%) too large. Each value is one atom's, in one small model, and atoms of one bonding differ by a few tenths of an eV in a glass. The core is frozen but for the hole."], "members": [{"member": "a vacancy of O (built at O82), 2.0 Å into the orthorhombic Hf₀.₅Zr₀.₅O₂ from the electrode's outer plane at interface 1: Hf92, 2.2 Å from the defect's centre, with bonds to four O and two W", "note": "In r²SCAN, LAK and PBEsol the hole on Hf92 with the defect takes much of an electron from the metal, so its line is a well-screened state's, up to about 1 eV under the poorly screened one. In r²SCAN, LAK and PBEsol the hole on Hf92 in the clean stack takes much of an electron from the metal, so its line is a well-screened state's, up to about 1 eV under the poorly screened one.", "r²SCAN": -0.5, "LAK": -0.53, "PBEsol": -0.4}, {"member": "a vacancy of O (built at O113), 4.1 Å into the orthorhombic Hf₀.₅Zr₀.₅O₂ from the electrode's outer plane at interface 1: Hf94, 2.3 Å from the defect's centre, with bonds to three O, two W and one Hf", "r²SCAN": -0.39, "LAK": -0.39, "PBEsol": -0.34}], "agreement": {"margin": 0.1, "all methods": {"on_each_member's_sign": {"agree": 2, "disagree": 0}, "on_each_pair's_order": {"agree": 0, "disagree": 0, "too_close_to_tell": 1}}, "LAK against r²SCAN": {"on_each_member's_sign": {"agree": 2, "disagree": 0}, "on_each_pair's_order": {"agree": 1, "disagree": 0}, "mean_difference": -0.015, "mean_absolute_difference_as_percent_of_the_mean_size": 3.4, "mean_absolute_difference_in_changes_between_members_as_percent_of_their_mean_size": 27.3}, "PBEsol against r²SCAN": {"on_each_member's_sign": {"agree": 2, "disagree": 0}, "on_each_pair's_order": {"agree": 0, "disagree": 0, "too_close_to_tell": 1}, "mean_difference": 0.075, "mean_absolute_difference_as_percent_of_the_mean_size": 16.9, "mean_absolute_difference_in_changes_between_members_as_percent_of_their_mean_size": 45.5}}}, {"quantity": "the change that the defect makes in an atom's O 1s binding energy, in eV", "methods_and_checks": ["XPS binding energies by ΔSCF in VASP 6.6.1, with plane waves to 420 eV and PAW potentials, in the meta-GGA r²SCAN, the meta-GGA LAK and the GGA PBEsol, each self-consistent. A binding energy is the total energy with one core electron taken from one atom, less the ground state's, with the atoms held. The valence electrons relax about the hole. The hole is spherical and has no spin, and the other core electrons are frozen, so there are no multiplets, spin–orbit splittings, satellites or widths. The structures were relaxed beforehand in our DFT code's r²SCAN. The runs have the one k-point (¼, ¼, 0), 0.2 eV of Gaussian smearing and no spin. The electron goes to the Fermi level, so the cell stays neutral. The hole's periodic images are removed by this study's own model of a Gaussian charge between grounded plates, with the oxide's calculated optical permittivity. The metal's electrons screen the hole, partly on its own atom, whose gain is counted in the bands within about 1 eV of the Fermi level. Holes are made only in the metal and within about 5.5 Å of it, since in so small a cell a further one and its images can pull the oxide's conduction band down to the Fermi level. The defect has the lowest form that a search found near its site, from starts that were built by rule or proposed by learned potentials. It's named as it was built, and its bonds show what it became. Only a few of the added and near atoms have a hole. Most near ones were picked for a bond to an added atom or for the largest change of their potential in our DFT code, so they aren't typical. The Fermi level sets its charge. Its own images are removed by that model too, with the static permittivity and a charge that is fitted to the far atoms' levels. Each binding energy is calculated as a difference from the same line in a gas, and put on an absolute scale by the measured O 1s at 539.9 eV in H₂O (as given in Huang, J. Chem. Theory Comput., 20, 7990, 2024). A shift uses no measured value. Against measurements, this study's HSE06 values (r²SCAN's at metals) were off on average by 0.32 eV (28.4%) in 55 shifts of atoms at interfaces or defects (with the right sign in 50 of the 51 of 0.3 eV or more), 0.33 eV (12.1%) in 16 shifts between layers (with the right sign in 16 of the 16 of 0.3 eV or more) and 0.42 eV (42% of a typical shift of 1 eV) in 38 lines counted from another element's or from a metal's Fermi level. Our marks are 25% with nine right signs in ten for each of the first two groups, and 0.5 eV for the third. By those, the first misses. Without GeO₂'s values, whose miss led us to change Ge's PAW file, the first group was 0.29 eV (26.6%) off, and the first misses. 49 more measured values have no calculated one. A measured peak's assignment to a bonding is itself often inferred, and some were measured on another shell, as Ga's and Ge's 3d. Of the shifts in the first two groups, O's 12 were 0.50 eV (32.1%) off. As a test of the frozen core, HSE06's shifts between gas molecules were set against all-electron ΔSCF in PySCF: O 1s was, on average over 15 shifts, 0.02 eV (1%) off. Each value is one atom's, in one small model, and atoms of one bonding differ by a few tenths of an eV in a glass. The core is frozen but for the hole."], "members": [{"member": "a vacancy of O (built at O82), 2.0 Å into the orthorhombic Hf₀.₅Zr₀.₅O₂ from the electrode's outer plane at interface 1: O111, 2.1 Å from the defect's centre, with bonds to two Zr and one Hf", "r²SCAN": -0.1, "LAK": -0.1, "PBEsol": -0.09}, {"member": "a vacancy of O (built at O82), 2.0 Å into the orthorhombic Hf₀.₅Zr₀.₅O₂ from the electrode's outer plane at interface 1: O99, 3.3 Å from the defect's centre, with bonds to two Zr and one Hf", "r²SCAN": -0.43, "LAK": -0.42, "PBEsol": -0.43}, {"member": "a vacancy of O (built at O113), 4.1 Å into the orthorhombic Hf₀.₅Zr₀.₅O₂ from the electrode's outer plane at interface 1: O100, 2.4 Å from the defect's centre, with bonds to two Hf and two Zr", "r²SCAN": 0.06, "LAK": 0.05}, {"member": "a vacancy of O (built at O113), 4.1 Å into the orthorhombic Hf₀.₅Zr₀.₅O₂ from the electrode's outer plane at interface 1: O114, 2.7 Å from the defect's centre, with bonds to two Hf and two Zr", "r²SCAN": 0.05, "LAK": 0.03}], "agreement": {"margin": 0.1, "all methods": {"on_each_member's_sign": {"agree": 1, "disagree": 0, "too_close_to_tell": 3}, "on_each_pair's_order": {"agree": 5, "disagree": 0, "too_close_to_tell": 1}}, "LAK against r²SCAN": {"on_each_member's_sign": {"agree": 1, "disagree": 0, "too_close_to_tell": 3}, "on_each_pair's_order": {"agree": 5, "disagree": 0, "too_close_to_tell": 1}, "mean_difference": -0.005, "mean_absolute_difference_as_percent_of_the_mean_size": 6.3, "mean_absolute_difference_in_changes_between_members_as_percent_of_their_mean_size": 6.2}, "PBEsol against r²SCAN": {"on_each_member's_sign": {"agree": 1, "disagree": 0, "too_close_to_tell": 1}, "on_each_pair's_order": {"agree": 1, "disagree": 0}, "mean_difference": 0.005, "mean_absolute_difference_as_percent_of_the_mean_size": 1.9, "mean_absolute_difference_in_changes_between_members_as_percent_of_their_mean_size": 3.0}}}]}